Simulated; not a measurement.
{"formula": "Ca3Al3N5", "space_group": "P-1", "property": "orbital make-up of the electronic states", "method": {"name": "r²SCAN, with Löwdin's projections of the states", "program": "our DFT code", "known_error": "In our tests on 61 crystals, our DFT code and VASP agreed within 0.05 eV on a centre and 1 point on a share nine times in ten, but another choice of orbitals often changes a share by 10 to 60% of itself, and typically moves a centre by 0.1 eV, or by 0.3 for an early metal's d and 0.7 for a metal's p."}, "notes": ["Our DFT code projects the states on free atoms' orbitals, made orthogonal by Löwdin's method, and our own script averages over energy, so counts and shares are approximate.", "A shell's centre is the mean energy of the middle 80% of its filled states, over all its element's atoms, and its marks are the means around their 10% and 90% points. Its count includes its share of the bonds, so a formally empty shell has one too.", "What a shell has below the lowest energy that is counted, as in the 2s bands of N, O and F, is left out, so its count can be short.", "Energies are from the valence-band top, and states are counted down to −12 eV. A shell may have gaps between its marks, so its centre is a mean and needn't be a level. Weight in a distant band can pull a mark far out, and the centre too.", "The shares of the highest filled and the lowest empty state are means over any states that are degenerate with them. Those within 0.3 eV can differ, since a flatter band nearby can outweigh that state.", "The empty d shell of Ca is projected on for the shares, and not for the counts.", "The d shell of Ca is wide enough to take in part of the neighbours' states, so its weight in the filled states can be too high.", "The remaining notes are on the crystal's structure and ground state.", "The gap in r²SCAN is typically 20 to 30% too narrow, by our tests."], "caution": "Some of these results are doubtful; see the notes after them.", "structure": {"cell": {"a": 5.626, "b": 6.91, "c": 8.286, "alpha": 108.28, "beta": 104.55, "gamma": 95.87}, "sites": [["Ca", "2i", 0.163, 0.1416, 0.2009], ["Ca", "2i", 0.1664, 0.3619, 0.8833], ["Ca", "2i", 0.3107, 0.9234, 0.6066], ["Al", "2i", 0.2057, 0.4532, 0.571], ["Al", "2i", 0.3746, 0.6231, 0.2898], ["Al", "2i", 0.4062, 0.8143, 0.9693], ["N", "2i", 0.113, 0.563, 0.3859], ["N", "2i", 0.2472, 0.7237, 0.1097], ["N", "2i", 0.2628, 0.022, 0.8978], ["N", "2i", 0.3365, 0.2094, 0.517], ["N", "2i", 0.4646, 0.6037, 0.7852]], "relaxed_in": "r²SCAN", "starting_structure": "a calculated one from the Materials Project"}, "values": {"filled_shells": {"Al 3p": {"electrons_per_atom": 0.9, "centre_eV": -2.87, "lower_mark_eV": -4.5, "upper_mark_eV": -1.3}, "N 2p": {"electrons_per_atom": 4.7, "centre_eV": -1.84, "lower_mark_eV": -4.3, "upper_mark_eV": -0.4}}, "shares_within_0.3_eV_of_the_valence_band_top_percent": {"N 2p": 87, "Ca 3d": 8, "Al 3p": 1, "the rest": 4}, "shares_within_0.3_eV_of_the_conduction_band_bottom_percent": {"Ca 3d": 21, "N 2p": 7, "Al 3p": 1, "the rest": 71}, "shares_of_the_highest_filled_state_percent": {"N 2p": 90, "Ca 3d": 7, "Al 3p": 1, "the rest": 3}, "shares_of_the_lowest_empty_state_percent": {"Ca 3d": 17, "N 2p": 3, "Al 3p": 1, "the rest": 80}}, "ground_state": {"method": "r²SCAN", "program": "our DFT code", "energy_above_hull_meV_per_atom": 0, "magnetic_order": "none"}, "notes_on_the_results": {"notes": ["The rest of the states lies in shells that aren't named, such as most elements' outer s, or in no orbital, as between the atoms. At the conduction-band bottom it is so large that the named shells are a poor description. Most metals' empty p shells aren't projected on, so their neighbours' counts and shares take in part of that weight."]}, "run_times": {"this_property": ["Our DFT code, r²SCAN single point with density of states, 2 runs (22 atoms, 80 k-points, 792-point k-mesh for the density of states): 51 to 60 s each on 16 vCPUs (AMD EPYC).", "Of these, the runs added for the analysis of the shells (methods run: r²SCAN) used 14 vCPU-minutes.", "Of these, the runs added for the analysis of the band edges (methods run: r²SCAN) used 16 vCPU-minutes.", "A calculation may also rest on runs that weren't added for it."]}}